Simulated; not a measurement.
{"formula": "Pb2InBr5", "space_group": "P2_1/c", "property": "spin–orbit splittings at the band edges", "method": {"name": "r²SCAN with spin–orbit coupling", "program": "dft", "known_error": "In our tests on 11 semiconductors with no atom heavier than tellurium, r²SCAN's split-off energies were typically 5% under the measured ones (in Carrier and Wei, arXiv:cond-mat/0403409), while its gaps are usually too narrow, and its spin splittings have had only one test against measurement (Sakano et al., arXiv:1205.3005)."}, "notes": ["The bands, and so the gap, were made self-consistent with spin–orbit coupling, with no atom moved.", "The crystal has an inversion, which with time reversal keeps every level twofold, so no band's spins are split.", "Coordinates of k are in the reciprocal axes of the conventional cell.", "The remaining notes are on the crystal's structure and ground state.", "Without spin–orbit coupling, the gap in r²SCAN+rVV10 of a halide of Tl or Pb is typically about 10% too narrow.", "With spin–orbit coupling a gap in r²SCAN+rVV10 is usually too narrow, so it needn't be nearer the real one than the gap without."], "caution": "The crystal's structure or ground state is in some doubt; see the notes after the results.", "values": {"r²SCAN_gap_without_the_coupling_eV": 2.7, "r²SCAN_gap_with_the_coupling_eV": 2.24, "valence_top_at": "Γ", "conduction_bottom_at": "near k = (0, 0.13, 0)", "valence_spin_splitting_meV": 0, "valence_spin_splitting_coefficient_α_eV_Å": 0, "conduction_spin_splitting_meV": 0, "conduction_spin_splitting_coefficient_α_eV_Å": 0}, "structure": {"cell": {"a": 9.242, "b": 8.26, "c": 12.989, "beta": 90.34}, "sites": [["Pb", "4e", 0.0086, 0.014, 0.1776], ["Pb", "4e", 0.2549, 0.0742, 0.4933], ["In", "4e", 0.4898, 0.5389, 0.3308], ["Br", "4e", 0.0435, 0.6662, 0.0961], ["Br", "4e", 0.225, 0.0365, 0.9986], ["Br", "4e", 0.2298, 0.6556, 0.8124], ["Br", "4e", 0.2342, 0.187, 0.7233], ["Br", "4e", 0.4567, 0.6764, 0.0877]], "relaxed_in": "r²SCAN+rVV10", "starting_structure": "a calculated one from the Materials Cloud three-dimensional crystals database, as copied in the data set Massive Atomic Diversity"}, "ground_state": {"method": "r²SCAN+rVV10", "program": "dft", "energy_above_hull_meV_per_atom": 0, "magnetic_order": "none"}, "notes_on_the_results": {"notes": ["Without the coupling, neither edge is a threefold level that lies clear of the other bands, so no split-off energy is given.", "The remaining notes are on the crystal's structure and ground state.", "An estimate puts this formula's other structure higher. It rests on a stored DFT result in the DFT code's r²SCAN, shifted by a fit to the scale of the DFT code's r²SCAN+rVV10. Only the shift depends on a structure that a learned potential relaxed.", "The ground state's band edges weren't searched for again with spin–orbit coupling, so its gap with that may be too wide."]}, "run_times": {"this_property": ["r²SCAN single point (32 atoms, 12 k-points): 29 s on 4 vCPUs (AMD EPYC).", "r²SCAN single point (32 atoms, 48 k-points): 19 s on 16 vCPUs (AMD EPYC).", "r²SCAN single point with band energies, 3 runs (32 atoms, 12 k-points): from 15 s (bands at 11 k-points) to 34 s (bands at 43 k-points) on 16 vCPUs (AMD EPYC), summing to 65 s.", "r²SCAN+SOC single point with band energies (32 atoms, 12 k-points, with a search for the band edges over many further k-points): 39 s on 16 vCPUs (AMD EPYC).", "Together these used 35 vCPU-minutes."]}}